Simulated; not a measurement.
{"formula": "CaRh2B2", "space_group": "Fddd", "property": "plasma frequency and Fermi velocity", "method": {"name": "r²SCAN", "program": "The DFT code and BoltzTraP2 26.3.1", "known_error": "In our tests on 28 metals, its plasma frequencies missed the measured ones by 13% in the median and were mostly too high, most of all in the magnets Fe and FeSn, at 1.7 and 2.6 times the measured."}, "notes": ["BoltzTraP2 interpolated the bands from 240 irreducible k-points. The sums over the Fermi surface are at 300 K, without spin–orbit coupling. The plasma frequency is Drude's, unscreened. All electrons are taken to have one mean free path λ, which isn't calculated. Correlations that make electrons heavier are left out."], "values": {"plasma_frequency_eV": 2.32, "rms_fermi_velocity_1e5_m_per_s": 4.39, "resistivity_times_mean_free_path_1e-16_ohm_m2": 41.9, "lowest_plasma_frequency_eV": 1.81, "highest_plasma_frequency_eV": 2.61, "resistivity_times_mean_free_path_along_best_axis_1e-16_ohm_m2": 33.2, "resistivity_times_mean_free_path_along_worst_axis_1e-16_ohm_m2": 67.2}, "structure": {"origin_choice": 2, "cell": {"a": 5.923, "b": 9.224, "c": 10.514}, "sites": [["Ca", "8a", 0.125, 0.125, 0.125], ["Rh", "16g", 0.125, 0.125, 0.4946], ["B", "16f", 0.125, 0.4488, 0.125]], "relaxed_in": "r²SCAN", "starting_structure": "a measured one from the Crystallography Open Database"}, "ground_state": {"method": "r²SCAN", "program": "dft", "energy_above_hull_meV_per_atom": 0, "magnetic_order": "none"}, "notes_on_the_results": {"notes": ["The plasma frequency is 2.61 eV along b, 2.48 along a and 1.81 along c, with a root mean square of 2.32.", "The resistivity times λ is 33.2 × 10⁻¹⁶ Ω m² along b, 37.6 along a and 67.2 along c, with a harmonic mean of 41.9."]}, "run_times": {"this_property": ["r²SCAN single point with band energies, 3 runs (10 atoms, 7×7×7 k-mesh): from 5 s (bands at 320 k-points) to 16 s (bands at 240 k-points) on 16 vCPUs (AMD EPYC), summing to 27 s.", "BoltzTraP2, band interpolation and Boltzmann transport, 2 runs (10 atoms, 4 bands): 4 s (99 irreducible k-points) and 4 s (240 irreducible k-points) on 4 vCPUs (Intel Xeon).", "Together these used 7.7 vCPU-minutes."]}}